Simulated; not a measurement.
{"formula": "CrMnAu2", "space_group": "I-4m2", "property": "magnetic ground state among collinear orders", "method": {"name": "r²SCAN", "program": "dft", "known_error": "On metals of V to Ni other than oxides and halides in our tests, it told rightly whether a magnet has a net moment or is an antiferromagnet in 82 of 96, made strong magnets' net moments 14% too large on average, and gave moments to 13 of 22 that have no magnetic order. Its competing phases and elements may have used any of our builds. Put on one zero, their energies agreed within 0.13 meV per atom in nine of ten, but about one magnetic run in fifty ended in another state."}, "notes": ["The moments are spins alone, and a site's is that within a sphere whose radius is about 0.4 of its atom's shortest bond.", "The values with spin–orbit coupling rest on a further run, with no atom moved and the spins started along c. All the others leave it out.", "The polarisation is averaged over about 0.1 eV.", "Moments that are too large can reverse the polarisation's sign, as they do in iron.", "r²SCAN puts the magnetic metals Cr, Fe and Co too low in energy beside many of their compounds, so one that has been made can seem unstable, most of all where that element is among its competing phases.", "In our tests r²SCAN made most magnetic metals' net moments too large, a few by over half. A weak moment can be several times too large, and even a large one may not be real."], "caution": "Some of these results are doubtful; see the notes after them.", "values": {"magnetic_order": "ferrimagnetic", "kind_of_order_is_decided_in_this_method": true, "net_moment_μB_per_formula_unit": 0.12, "magnetisation_T": 0.021, "site_moments_μB": {"Cr": -3.7, "Mn": 4.09}, "spin_polarisation_at_fermi_level_percent": 6, "with_spin_orbit": {"sizes_of_spin_moments_μB": {"Cr": 3.68, "Mn": 4.09}, "net_spin_moment_μB_per_formula_unit": 0.14}, "without_it_on_the_same_k_points": {"sizes_of_spin_moments_μB": {"Cr": 3.7, "Mn": 4.09}, "net_spin_moment_μB_per_formula_unit": 0.12}, "list_of_orders": [{"order": "the ground state's order (spins opposed in all of the Cr–Mn pairs at 2.89 Å, none of the Cr–Cr pairs at 3.98 Å and none of the Mn–Mn pairs at 3.98 Å)", "energy_meV_per_magnetic_atom": -307}, {"order": "spins opposed in 3/4 of the Cr–Mn pairs at 2.89 Å, half of the Cr–Cr pairs at 3.98 Å and half of the Mn–Mn pairs at 3.98 Å", "energy_meV_per_magnetic_atom": -209}, {"order": "spins opposed in half of the Cr–Mn pairs at 2.89 Å, all of the Cr–Cr pairs at 3.98 Å and none of the Mn–Mn pairs at 3.98 Å", "energy_meV_per_magnetic_atom": -135}, {"order": "parallel spins", "energy_meV_per_magnetic_atom": 0}]}, "structure": {"cell": {"a": 3.95, "c": 8.28}, "sites": [["Cr", "2a", 0, 0, 0], ["Mn", "2c", 0, 0.5, 0.25], ["Au", "2b", 0, 0, 0.5], ["Au", "2d", 0, 0.5, 0.75]], "relaxed_in": "r²SCAN", "starting_structure": "a calculated one from the Alexandria database"}, "ground_state": {"method": "r²SCAN", "program": "dft", "energy_above_hull_meV_per_atom": 9}, "notes_on_the_results": {"notes": ["By their coarse meshes of k-points, the list's energies can be several meV off.", "Spins are opposed in all of the Cr–Mn pairs at 2.86 Å and in none of the Cr–Cr pairs at 3.95 Å.", "This is the lowest state found from nine collinear starts. The list's distances and energies, per Cr or Mn atom, are from rougher runs with fewer k-points, on the structure relaxed from parallel spins. With the two compared states relaxed and with the full k-points, this state lies 320 meV per Cr or Mn atom below parallel spins. The list leaves out further states, from −127 up."]}}